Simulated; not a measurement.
{"series": "A free film of a compound in the phase monoclinic (P2₁/c) with (110) faces, 8 layers of cations thick, at -1.5% biaxial strain, bare", "what_changes": "the compound", "about": "These values are gathered from the members' own records, and the series may have further members that aren't given here. A pair of members is compared in the methods that have both. The methods disagree on it if two put it in opposite orders, each by more than any stated margin, and it's otherwise too close to tell if one is within that margin. Signs are counted likewise. A percentage is null where the mean size is within the margin. Agreement between methods doesn't show that they're right.", "quantities": [{"quantity": "the mean surface energy of its two faces, in J/m²", "methods_and_checks": ["Single points, in VASP unless another code is named, on r²SCAN+rVV10 structures that the learned potential PET-MAD searched, at 0 K with static nuclei. One-shot HSE06 is HSE06's energy and levels on r²SCAN+rVV10's orbitals, without self-consistency. r²SCAN+rVV10's bare surface energies, as means over Wulff shapes, against 17 measured on oxides, nearly all by calorimetry on powders: 28% off on average (our mark is 25%), and 7 are too large in size; the changes between them are 79% off (mark 50%), and 37 of 49 go the right way. This missed our marks. The measurements disagree too: monoclinic ZrO2 has 3.45 J/m² by its heat of solution (Radha et al., 2009), and 1.93 by that of adsorbing water (Drazin and Castro, 2015). r²SCAN+rVV10's shifts of the outer atoms, against 18 from diffraction on TiO2, Al2O3, MgO and ZnO: 64% off on average (our mark is 40%), and 12 are too large in size; 16 of 18 have the right sign. This missed our marks. A search with twice the effort, from another seed, found a lower form, by over 0.02 J/m², in 0 of 40 bare films that keep their phase. The largest gain was 0.00 J/m², or 0% of their mean surface energy. The records give the forms so found, but a film with no such start may have missed as much."], "members": [{"member": "HfO2", "r²SCAN+rVV10": 1.981, "r²SCAN": 1.732, "PBEsol": 1.594, "LDA": 1.786, "one-shot HSE06": 1.575, "HSE06": 1.568}, {"member": "ZrO2", "r²SCAN+rVV10": 1.794, "r²SCAN": 1.562, "PBEsol": 1.433, "LDA": 1.626, "one-shot HSE06": 1.427, "HSE06": 1.424}, {"member": "Hf0.5Zr0.5O2", "r²SCAN+rVV10": 1.885, "r²SCAN": 1.646, "PBEsol": 1.513, "LDA": 1.704, "one-shot HSE06": 1.501, "HSE06": 1.496}], "agreement": {"margin": 0.02, "all methods": {"on_each_member's_sign": {"agree": 3, "disagree": 0}, "on_each_pair's_order": {"agree": 3, "disagree": 0}}, "r²SCAN against r²SCAN+rVV10": {"on_each_member's_sign": {"agree": 3, "disagree": 0}, "on_each_pair's_order": {"agree": 3, "disagree": 0}, "mean_difference": -0.24, "mean_absolute_difference_as_percent_of_the_mean_size": 12.7, "mean_absolute_difference_in_changes_between_members_as_percent_of_their_mean_size": 9.1}, "PBEsol against r²SCAN+rVV10": {"on_each_member's_sign": {"agree": 3, "disagree": 0}, "on_each_pair's_order": {"agree": 3, "disagree": 0}, "mean_difference": -0.373, "mean_absolute_difference_as_percent_of_the_mean_size": 19.8, "mean_absolute_difference_in_changes_between_members_as_percent_of_their_mean_size": 13.9}, "LDA against r²SCAN+rVV10": {"on_each_member's_sign": {"agree": 3, "disagree": 0}, "on_each_pair's_order": {"agree": 3, "disagree": 0}, "mean_difference": -0.181, "mean_absolute_difference_as_percent_of_the_mean_size": 9.6, "mean_absolute_difference_in_changes_between_members_as_percent_of_their_mean_size": 14.4}, "one-shot HSE06 against r²SCAN+rVV10": {"on_each_member's_sign": {"agree": 3, "disagree": 0}, "on_each_pair's_order": {"agree": 3, "disagree": 0}, "mean_difference": -0.386, "mean_absolute_difference_as_percent_of_the_mean_size": 20.4, "mean_absolute_difference_in_changes_between_members_as_percent_of_their_mean_size": 20.9}, "HSE06 against r²SCAN+rVV10": {"on_each_member's_sign": {"agree": 3, "disagree": 0}, "on_each_pair's_order": {"agree": 3, "disagree": 0}, "mean_difference": -0.391, "mean_absolute_difference_as_percent_of_the_mean_size": 20.7, "mean_absolute_difference_in_changes_between_members_as_percent_of_their_mean_size": 23.0}}}, {"quantity": "the film's energy over the compound's usual crystal, in meV per cation", "methods_and_checks": ["Single points, in VASP unless another code is named, on r²SCAN+rVV10 structures that the learned potential PET-MAD searched, at 0 K with static nuclei. One-shot HSE06 is HSE06's energy and levels on r²SCAN+rVV10's orbitals, without self-consistency. r²SCAN+rVV10's bare surface energies, as means over Wulff shapes, against 17 measured on oxides, nearly all by calorimetry on powders: 28% off on average (our mark is 25%), and 7 are too large in size; the changes between them are 79% off (mark 50%), and 37 of 49 go the right way. This missed our marks. The measurements disagree too: monoclinic ZrO2 has 3.45 J/m² by its heat of solution (Radha et al., 2009), and 1.93 by that of adsorbing water (Drazin and Castro, 2015). r²SCAN+rVV10's shifts of the outer atoms, against 18 from diffraction on TiO2, Al2O3, MgO and ZnO: 64% off on average (our mark is 40%), and 12 are too large in size; 16 of 18 have the right sign. This missed our marks. A search with twice the effort, from another seed, found a lower form, by over 0.02 J/m², in 0 of 40 bare films that keep their phase. The largest gain was 0.00 J/m², or 0% of their mean surface energy. The records give the forms so found, but a film with no such start may have missed as much."], "members": [{"member": "HfO2", "r²SCAN+rVV10": 585.4, "r²SCAN": 522.7, "PBEsol": 476.5, "LDA": 513.1, "one-shot HSE06": 476.5, "HSE06": 474.9}, {"member": "ZrO2", "r²SCAN+rVV10": 538.7, "r²SCAN": 479.0, "PBEsol": 430.5, "LDA": 470.9, "one-shot HSE06": 435.2, "HSE06": 434.7}, {"member": "Hf0.5Zr0.5O2", "r²SCAN+rVV10": 562.0, "r²SCAN": 500.9, "PBEsol": 453.3, "LDA": 491.5, "one-shot HSE06": 455.8, "HSE06": 454.7}], "agreement": {"margin": 3.0, "all methods": {"on_each_member's_sign": {"agree": 3, "disagree": 0}, "on_each_pair's_order": {"agree": 3, "disagree": 0}}, "r²SCAN against r²SCAN+rVV10": {"on_each_member's_sign": {"agree": 3, "disagree": 0}, "on_each_pair's_order": {"agree": 3, "disagree": 0}, "mean_difference": -61.2, "mean_absolute_difference_as_percent_of_the_mean_size": 10.9, "mean_absolute_difference_in_changes_between_members_as_percent_of_their_mean_size": 6.4}, "PBEsol against r²SCAN+rVV10": {"on_each_member's_sign": {"agree": 3, "disagree": 0}, "on_each_pair's_order": {"agree": 3, "disagree": 0}, "mean_difference": -109.0, "mean_absolute_difference_as_percent_of_the_mean_size": 19.3, "mean_absolute_difference_in_changes_between_members_as_percent_of_their_mean_size": 1.5}, "LDA against r²SCAN+rVV10": {"on_each_member's_sign": {"agree": 3, "disagree": 0}, "on_each_pair's_order": {"agree": 3, "disagree": 0}, "mean_difference": -70.2, "mean_absolute_difference_as_percent_of_the_mean_size": 12.5, "mean_absolute_difference_in_changes_between_members_as_percent_of_their_mean_size": 9.6}, "one-shot HSE06 against r²SCAN+rVV10": {"on_each_member's_sign": {"agree": 3, "disagree": 0}, "on_each_pair's_order": {"agree": 3, "disagree": 0}, "mean_difference": -106.0, "mean_absolute_difference_as_percent_of_the_mean_size": 18.9, "mean_absolute_difference_in_changes_between_members_as_percent_of_their_mean_size": 11.6}, "HSE06 against r²SCAN+rVV10": {"on_each_member's_sign": {"agree": 3, "disagree": 0}, "on_each_pair's_order": {"agree": 3, "disagree": 0}, "mean_difference": -107.0, "mean_absolute_difference_as_percent_of_the_mean_size": 19.1, "mean_absolute_difference_in_changes_between_members_as_percent_of_their_mean_size": 13.9}}}, {"quantity": "the film's gap, in eV", "methods_and_checks": ["Single points, in VASP unless another code is named, on r²SCAN+rVV10 structures that the learned potential PET-MAD searched, at 0 K with static nuclei. One-shot HSE06 is HSE06's energy and levels on r²SCAN+rVV10's orbitals, without self-consistency. The crystals' ionisation energies in HSE06, one-shot or self-consistent, against 9 from photoemission on oxides and GaN: 7% off on average (our mark is 10%), and 3 are too large in size; the changes between them are 71% off (mark 50%), and 24 of 27 go the right way. This missed our marks. A search with twice the effort, from another seed, found a lower form, by over 0.02 J/m², in 0 of 40 bare films that keep their phase. The largest gain was 0.00 J/m², or 0% of their mean surface energy. The records give the forms so found, but a film with no such start may have missed as much. One-shot gaps are wider than self-consistent ones by 10% in TiO2, 32% in CeO2, and within 5% of them in our other compounds that had both."], "members": [{"member": "HfO2", "r²SCAN+rVV10": 4.28, "one-shot HSE06": 5.29, "HSE06": 5.17}, {"member": "ZrO2", "r²SCAN+rVV10": 4.14, "one-shot HSE06": 5.3, "HSE06": 5.17}, {"member": "Hf0.5Zr0.5O2", "r²SCAN+rVV10": 4.07, "one-shot HSE06": 5.19, "HSE06": 5.06}], "agreement": {"margin": 0.05, "all methods": {"on_each_member's_sign": {"agree": 3, "disagree": 0}, "on_each_pair's_order": {"agree": 2, "disagree": 0, "too_close_to_tell": 1}}, "one-shot HSE06 against r²SCAN+rVV10": {"on_each_member's_sign": {"agree": 3, "disagree": 0}, "on_each_pair's_order": {"agree": 2, "disagree": 0, "too_close_to_tell": 1}, "mean_difference": 1.1, "mean_absolute_difference_as_percent_of_the_mean_size": 26.3, "mean_absolute_difference_in_changes_between_members_as_percent_of_their_mean_size": 71.4}, "HSE06 against r²SCAN+rVV10": {"on_each_member's_sign": {"agree": 3, "disagree": 0}, "on_each_pair's_order": {"agree": 2, "disagree": 0, "too_close_to_tell": 1}, "mean_difference": 0.97, "mean_absolute_difference_as_percent_of_the_mean_size": 23.3, "mean_absolute_difference_in_changes_between_members_as_percent_of_their_mean_size": 66.7}}}, {"quantity": "the crystal's ionisation energy through the film's faces, as their mean, in eV", "methods_and_checks": ["Single points, in VASP unless another code is named, on r²SCAN+rVV10 structures that the learned potential PET-MAD searched, at 0 K with static nuclei. One-shot HSE06 is HSE06's energy and levels on r²SCAN+rVV10's orbitals, without self-consistency. The crystals' ionisation energies in HSE06, one-shot or self-consistent, against 9 from photoemission on oxides and GaN: 7% off on average (our mark is 10%), and 3 are too large in size; the changes between them are 71% off (mark 50%), and 24 of 27 go the right way. This missed our marks. A search with twice the effort, from another seed, found a lower form, by over 0.02 J/m², in 0 of 40 bare films that keep their phase. The largest gain was 0.00 J/m², or 0% of their mean surface energy. The records give the forms so found, but a film with no such start may have missed as much. One-shot gaps are wider than self-consistent ones by 10% in TiO2, 32% in CeO2, and within 5% of them in our other compounds that had both."], "members": [{"member": "HfO2", "r²SCAN+rVV10": 6.31, "one-shot HSE06": 7.05, "HSE06": 6.98}, {"member": "ZrO2", "r²SCAN+rVV10": 6.19, "one-shot HSE06": 6.93, "HSE06": 6.85}, {"member": "Hf0.5Zr0.5O2", "r²SCAN+rVV10": 6.25, "one-shot HSE06": 6.98, "HSE06": 6.91}], "agreement": {"margin": 0.05, "all methods": {"on_each_member's_sign": {"agree": 3, "disagree": 0}, "on_each_pair's_order": {"agree": 2, "disagree": 0, "too_close_to_tell": 1}}, "one-shot HSE06 against r²SCAN+rVV10": {"on_each_member's_sign": {"agree": 3, "disagree": 0}, "on_each_pair's_order": {"agree": 2, "disagree": 0, "too_close_to_tell": 1}, "mean_difference": 0.737, "mean_absolute_difference_as_percent_of_the_mean_size": 11.8, "mean_absolute_difference_in_changes_between_members_as_percent_of_their_mean_size": 8.3}, "HSE06 against r²SCAN+rVV10": {"on_each_member's_sign": {"agree": 3, "disagree": 0}, "on_each_pair's_order": {"agree": 3, "disagree": 0}, "mean_difference": 0.663, "mean_absolute_difference_as_percent_of_the_mean_size": 10.6, "mean_absolute_difference_in_changes_between_members_as_percent_of_their_mean_size": 8.3}}}, {"quantity": "the mean surface stress, in N/m", "methods_and_checks": ["Single points, in VASP unless another code is named, on r²SCAN+rVV10 structures that the learned potential PET-MAD searched, at 0 K with static nuclei. One-shot HSE06 is HSE06's energy and levels on r²SCAN+rVV10's orbitals, without self-consistency. It hasn't been checked against measurements. A search with twice the effort, from another seed, found a lower form, by over 0.02 J/m², in 0 of 40 bare films that keep their phase. The largest gain was 0.00 J/m², or 0% of their mean surface energy. The records give the forms so found, but a film with no such start may have missed as much."], "members": [{"member": "HfO2", "r²SCAN+rVV10": -0.94}, {"member": "ZrO2", "r²SCAN+rVV10": -1.21}, {"member": "Hf0.5Zr0.5O2", "r²SCAN+rVV10": -1.1}]}]}